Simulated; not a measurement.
{"formula": "Hf2Ta2C3", "space_group": "C2/m", "property": "orbital make-up of the electronic states", "method": {"name": "r²SCAN, with Löwdin's projections of the states", "program": "our DFT code", "known_error": "In our tests on 61 crystals, our DFT code and VASP agreed within 0.05 eV on a centre and 1 point on a share nine times in ten, but another choice of orbitals often changes a share by 10 to 60% of itself, and typically moves a centre by 0.1 eV, or by 0.3 for an early metal's d and 0.7 for a metal's p."}, "notes": ["Our DFT code projects the states on free atoms' orbitals, made orthogonal by Löwdin's method, and our own script averages over energy, so counts and shares are approximate.", "A shell's centre is the mean energy of the middle 80% of its filled states, over all its element's atoms, and its marks are the means around their 10% and 90% points. Its count includes its share of the bonds, so a formally empty shell has one too.", "Energies are from the Fermi level, and states are counted down to −17 eV. A shell may have gaps between its marks, so its centre is a mean and needn't be a level. Weight in a distant band can pull a mark far out, and the centre too.", "Densities of states are of both spins, and are converged to about 5%, except beside narrow peaks and in dips. Those at the Fermi level are averaged over about 0.1 eV, so beside a steep edge they take in its tail.", "The rest of the states lies in shells that aren't named, such as most elements' outer s, or in no orbital, as between the atoms. Most metals' empty p shells aren't projected on, so their neighbours' counts and shares take in part of that weight.", "These states are calculated without spin–orbit coupling, which would split Hf 5d and Ta 5d."], "values": {"filled_shells": {"Hf 5d": {"electrons_per_atom": 2.9, "centre_eV": null, "lower_mark_eV": null, "upper_mark_eV": -0.8}, "Ta 5d": {"electrons_per_atom": 3.7, "centre_eV": null, "lower_mark_eV": null, "upper_mark_eV": -1.0}, "C 2p": {"electrons_per_atom": 3.3, "centre_eV": -4.45, "lower_mark_eV": -6.5, "upper_mark_eV": -2.6}}, "states_at_the_fermi_level_per_eV_per_atom": 0.27, "mean_states_per_eV_per_atom_in_ranges_from_the_fermi_level": {"−1.5 to 0 eV": 0.27, "−0.3 to 0 eV": 0.2, "0 to 0.3 eV": 0.32, "0 to 1.5 eV": 0.35}, "shares_at_the_fermi_level_percent": {"Hf 5d": 45, "Ta 5d": 38, "C 2p": 13, "the rest": 4}, "states_at_the_fermi_level_per_eV_per_atom_of_its_element": {"Hf 5d": 0.43, "Ta 5d": 0.36, "C 2p": 0.085}}, "structure": {"cell": {"a": 10.53, "b": 3.179, "c": 5.574, "beta": 98.57}, "sites": [["Hf", "4i", 0.1294, 0, 0.3758], ["Ta", "4i", 0.3728, 0, 0.1031], ["C", "2a", 0, 0, 0], ["C", "4i", 0.251, 0, 0.7554]], "relaxed_in": "r²SCAN", "starting_structure": "a calculated one from the Alexandria database"}, "ground_state": {"method": "r²SCAN", "program": "our DFT code", "energy_above_hull_meV_per_atom": 63, "magnetic_order": "none"}, "notes_on_the_results": {"notes": ["Part of Hf 5d lies far down, among the s bands, which pull its lower mark down to −9.5 eV, and can pull its centre too, which comes out at −3.54 eV, so neither is given as a value.", "Part of Ta 5d lies far down, among the s bands, which pull its lower mark down to −9.7 eV, and can pull its centre too, which comes out at −4.10 eV, so neither is given as a value.", "Within 1.5 eV of the Fermi level the density of states, per eV and atom and averaged over about 0.1 eV, is highest (0.45) at the upper end of that range. Within 1.5 eV of the Fermi level it is lowest (0.18) at −0.25 eV.", "The remaining notes are on the crystal's structure and ground state.", "Another structure of this formula, one from Alexandria in space group C2/m too but with its atoms arranged differently, lies 24 meV per atom below the crystal."]}, "run_times": {"this_property": ["Our DFT code, r²SCAN single point with density of states (7 atoms, 1,008 k-points, 5,808-point k-mesh for the density of states): 43 s on 16 vCPUs (AMD EPYC)."]}}